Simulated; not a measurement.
{"formula": "BaMg2Au4Zn", "space_group": "R-3m", "property": "Mössbauer parameters", "of": {"nucleus": "197Au"}, "method": {"name": "r²SCAN", "program": "dft", "known_error": "Those of linear gold(I) were 11 to 38% too small, and those of square-planar gold(III) up to 1.9 mm/s off, most of all where the measured one is near zero."}, "notes": ["Spin–orbit coupling is left out, which can move the gradients at and beside Au. In our tests it moved some heavy elements' by next to nothing, and Bi's in Bi₂Se₃ by over half.", "The line was fitted to shifts from −1.47 to +2.45 mm/s, so one outside that range may be further off."], "structure": {"cell": {"a": 4.555, "c": 29.017}, "sites": [["Ba", "3a", 0, 0, 0], ["Mg", "6c", 0, 0, 0.231], ["Au", "6c", 0, 0, 0.1348], ["Au", "6c", 0, 0, 0.4085], ["Zn", "3b", 0, 0, 0.5]], "relaxed_in": "r²SCAN", "starting_structure": "a calculated one from the Alexandria database"}, "values": {"sites": {"Au1": {"isomer_shift_mm_per_s": null, "quadrupole_splitting_mm_per_s": 0.84, "Vzz_1e21_V_per_m2": 7.91, "asymmetry": 0, "Vzz_axis": "along c (towards a neighbouring Mg)"}, "Au2": {"isomer_shift_mm_per_s": null, "quadrupole_splitting_mm_per_s": -0.03, "Vzz_1e21_V_per_m2": -0.26, "asymmetry": 0, "Vzz_axis": "along c (towards a neighbouring Zn)"}}}, "ground_state": {"method": "r²SCAN", "program": "dft", "energy_above_hull_meV_per_atom": 83, "magnetic_order": "none"}, "notes_on_the_results": {"notes": ["The parameters are for atoms at rest. Velocities are for the γ ray of 77.3 keV. The splitting has the sign of eQVzz, for the ground level's tabulated quadrupole moment Q of +547 mb (Stone, IAEA, INDC(NDS)-0833, 2021). A site's number counts its element's sites in the structure's order.", "At Au1 the isomer shift comes out as +3.55 mm/s.", "At Au2 the isomer shift comes out as +6.47 mm/s.", "By Löwdin's projections in the DFT code, Au1's d orbitals hold 9.81 electrons, and dxy + dx²−y² − (dxz + dyz)/2 − dz² is −0.01, with z along the axis of Vzz; Au2's d orbitals hold 9.77 electrons, and dxy + dx²−y² − (dxz + dyz)/2 − dz² is 0.00, with z along the axis of Vzz. These counts move charge from anions to cations, so they compare only between sites with like neighbours, and to about 0.03 electron. A positive imbalance makes Vzz more positive, but uneven p orbitals, which aren't counted, often outweigh it.", "The isomer shift is against a source in Pt, from the density at the nucleus by a straight line that is fitted to the measured shifts of 12 sites. It misses those by nearly a fifth of their range, so the shift isn't given as a value."]}, "run_times": {"this_property": ["r²SCAN single point with electric field gradients (8 atoms, 2,700 k-points): 75 s on 4 vCPUs (Intel Xeon).", "r²SCAN single point with electric field gradients on a coarser k-mesh as a check (8 atoms, 1,323 k-points): 53 s on 4 vCPUs (Intel Xeon).", "r²SCAN single point (8 atoms, 578 k-points): 25 s on 4 vCPUs (AMD EPYC).", "Together these used 10 vCPU-minutes."]}}